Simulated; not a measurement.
{"series": "TiCpCl3* + AlI2* → TiCpCl2* + AlClI2* (Cp is cyclopentadienyl, C5H5), on the clean faces of conductors", "what_changes": "the face", "about": "These values are gathered from the members' own records, and the series may have further members that aren't given here. A pair of members is compared in the methods that have both. The methods disagree on it if two put it in opposite orders, each by more than any stated margin, and it's otherwise too close to tell if one is within that margin. Signs are counted likewise. A percentage is null where the mean size is within the margin. Agreement between methods doesn't show that they're right.", "quantities": [{"quantity": "the reaction's energy, in eV", "methods_and_checks": ["Plane-wave PAW DFT. rev-vdW-DF2 made the structures and vibrations, from starts that learned potentials proposed, and r²SCAN+rVV10, optB88-vdW and RPBE are single points on those structures. optB88-vdW is close kin to rev-vdW-DF2, so their agreement shows little, and RPBE has no dispersion, so it binds large fragments too weakly. A star marks what is adsorbed. Each fragment is alone in its cell on a clean face, where a film that grows is crowded and rough. Energies are electronic, with no zero-point energy unless they say so. Against 9 binding energies of H, O and small molecules on Ru, Rh and Ir, derived from measurements, the mean absolute error was 0.33 eV (29% of the mean size) in rev-vdW-DF2, 0.49 (43%) in r²SCAN+rVV10, 0.33 (29%) in optB88-vdW and 0.29 (25%) in RPBE. In rev-vdW-DF2, all of them were too strong. RPBE's error is mostly that of NH₃ and two alkanes, which it binds too weakly or not at all. In rev-vdW-DF2, 7 differences between them of over 0.2 eV (0.61 on average) were 25% off, and 100% had the right sign. So rev-vdW-DF2 missed our pass mark (0.2 eV and 25%, with differences under 50% off and 85% right in sign). Trends between faces are barely tested. No measured case had a halogen, a precursor or a large ligand, or was on Mo or a compound. In all 26 whole reactions that were checked against tabulated enthalpies (of metal halides, carbonyls and RuO₄), all four methods put the way from the gaseous precursor to the film too far uphill, by a mean 1.6 to 1.9 eV a molecule (47% to 57% of the mean size). Their spread doesn't show this error, and how it's shared among the steps is unknown."], "members": [{"member": "Al₃Ti(110)", "note": "TiCpCl3* is taken as it lands from the gas, with no full bond from its Ti to the slab. A form with one may be much lower, and may be the one in which it lands on another face. TiCpCl3* has a moment in r²SCAN+rVV10 that differs from rev-vdW-DF2's by over 2 μB, so that energy may include the slab's own magnetism. TiCpCl2* has a moment in r²SCAN+rVV10 that differs from rev-vdW-DF2's by over 2 μB, so that energy may include the slab's own magnetism.", "rev-vdW-DF2": -0.98, "r²SCAN+rVV10": -0.99, "optB88-vdW": -0.87, "RPBE": -0.45}, {"member": "γ-TiAl(110)", "note": "TiCpCl3* is taken as it lands from the gas, with no full bond from its Ti to the slab. A form with one may be much lower, and may be the one in which it lands on another face. TiCpCl3* has a moment, but r²SCAN+rVV10 would make the whole slab a magnet. So that method ran without spin, and its energy includes rev-vdW-DF2's change with spin, of -0.10 eV. TiCpCl3* has a moment in RPBE that differs from rev-vdW-DF2's by over 2 μB, so that energy may include the slab's own magnetism. TiCpCl2* has a moment, but r²SCAN+rVV10 would make the whole slab a magnet. So that method ran without spin, and its energy includes rev-vdW-DF2's change with spin, of -0.02 eV. TiCpCl2* has a moment in RPBE that differs from rev-vdW-DF2's by over 2 μB, so that energy may include the slab's own magnetism.", "rev-vdW-DF2": -0.95, "r²SCAN+rVV10": -1.03, "optB88-vdW": -0.84, "RPBE": -0.4}], "agreement": {"margin": 0.05, "all methods but RPBE": {"on_each_member's_sign": {"agree": 2, "disagree": 0}, "on_each_pair's_order": {"agree": 0, "disagree": 0, "too_close_to_tell": 1}}, "all methods": {"on_each_member's_sign": {"agree": 2, "disagree": 0}, "on_each_pair's_order": {"agree": 0, "disagree": 0, "too_close_to_tell": 1}}, "r²SCAN+rVV10 against rev-vdW-DF2": {"on_each_member's_sign": {"agree": 2, "disagree": 0}, "on_each_pair's_order": {"agree": 0, "disagree": 0, "too_close_to_tell": 1}, "mean_difference": -0.045, "mean_absolute_difference_as_percent_of_the_mean_size": 4.7, "mean_absolute_difference_in_changes_between_members_as_percent_of_their_mean_size": null}, "optB88-vdW against rev-vdW-DF2": {"on_each_member's_sign": {"agree": 2, "disagree": 0}, "on_each_pair's_order": {"agree": 0, "disagree": 0, "too_close_to_tell": 1}, "mean_difference": 0.11, "mean_absolute_difference_as_percent_of_the_mean_size": 11.4, "mean_absolute_difference_in_changes_between_members_as_percent_of_their_mean_size": null}, "RPBE against rev-vdW-DF2": {"on_each_member's_sign": {"agree": 2, "disagree": 0}, "on_each_pair's_order": {"agree": 0, "disagree": 0, "too_close_to_tell": 1}, "mean_difference": 0.54, "mean_absolute_difference_as_percent_of_the_mean_size": 56.0, "mean_absolute_difference_in_changes_between_members_as_percent_of_their_mean_size": null}}}, {"quantity": "the barrier, as the rise from the reactants to the highest of them, the top and the products, in eV", "methods_and_checks": ["Plane-wave PAW DFT. rev-vdW-DF2 made the structures and vibrations, from starts that learned potentials proposed, and r²SCAN+rVV10, optB88-vdW and RPBE are single points on those structures. optB88-vdW is close kin to rev-vdW-DF2, so their agreement shows little, and RPBE has no dispersion, so it binds large fragments too weakly. A star marks what is adsorbed. Each fragment is alone in its cell on a clean face, where a film that grows is crowded and rough. Energies are electronic, with no zero-point energy unless they say so. Against 15 barriers of small molecules on Ru, Rh, Ir and NiAl, derived from measurements (three are those of functionals that match molecular beams, one of them RPBE), the mean absolute error was 0.41 eV (46% of the mean size) in rev-vdW-DF2, 0.50 (55%) in r²SCAN+rVV10, 0.35 (39%) in optB88-vdW and 0.16 (18%) in RPBE. On average rev-vdW-DF2 put the 7 from the gas 0.56 eV (77%) too low, the 5 splittings on the surface 0.29 eV (31%) too low and the 3 recombinations 0.28 eV (22%) too high. In rev-vdW-DF2, 29 differences between them of over 0.2 eV (0.87 on average) were 58% off, and 86% had the right sign. So rev-vdW-DF2 missed our pass mark (0.2 eV and 25%, with differences under 50% off and 85% right in sign). RPBE met it. Trends between faces are barely tested. No measured case had a halogen, a precursor or a large ligand, or was on Mo or a silicide. In all 26 whole reactions that were checked against tabulated enthalpies (of metal halides, carbonyls and RuO₄), all four methods put the way from the gaseous precursor to the film too far uphill, by a mean 1.6 to 1.9 eV a molecule (47% to 57% of the mean size). Their spread doesn't show this error, and how it's shared among the steps is unknown."], "members": [{"member": "Al₃Ti(110)", "note": "On the lowest proposed path DFT couldn't converge this step's saddle, so the barrier is only an estimate, which may be too high or too low. TiCpCl3* is taken as it lands from the gas, with no full bond from its Ti to the slab. A form with one may be much lower, and may be the one in which it lands on another face. TiCpCl3* has a moment in r²SCAN+rVV10 that differs from rev-vdW-DF2's by over 2 μB, so that energy may include the slab's own magnetism. TiCpCl2* has a moment in r²SCAN+rVV10 that differs from rev-vdW-DF2's by over 2 μB, so that energy may include the slab's own magnetism. The top has a moment in r²SCAN+rVV10 that differs from rev-vdW-DF2's by over 2 μB, so that energy may include the slab's own magnetism. The top had the program's warning on its electronic state: unconfirmed state. ", "rev-vdW-DF2": 0.15, "r²SCAN+rVV10": 0.14, "optB88-vdW": 0.11, "RPBE": 0.41}, {"member": "γ-TiAl(110)", "note": "Further bonds part past its top. TiCpCl3* is taken as it lands from the gas, with no full bond from its Ti to the slab. A form with one may be much lower, and may be the one in which it lands on another face. TiCpCl3* has a moment, but r²SCAN+rVV10 would make the whole slab a magnet. So that method ran without spin, and its energy includes rev-vdW-DF2's change with spin, of -0.10 eV. TiCpCl3* has a moment in RPBE that differs from rev-vdW-DF2's by over 2 μB, so that energy may include the slab's own magnetism. TiCpCl2* has a moment, but r²SCAN+rVV10 would make the whole slab a magnet. So that method ran without spin, and its energy includes rev-vdW-DF2's change with spin, of -0.02 eV. TiCpCl2* has a moment in RPBE that differs from rev-vdW-DF2's by over 2 μB, so that energy may include the slab's own magnetism. The top has a moment, but r²SCAN+rVV10 would make the whole slab a magnet. So that method ran without spin, and its energy includes rev-vdW-DF2's change with spin, of -0.13 eV. The top has a moment in RPBE that differs from rev-vdW-DF2's by over 2 μB, so that energy may include the slab's own magnetism. ", "rev-vdW-DF2": 0.22, "r²SCAN+rVV10": 0.25, "optB88-vdW": 0.21, "RPBE": 0.48}], "agreement": {"margin": 0.05, "all methods but RPBE": {"on_each_member's_sign": {"agree": 2, "disagree": 0}, "on_each_pair's_order": {"agree": 1, "disagree": 0}}, "all methods": {"on_each_member's_sign": {"agree": 2, "disagree": 0}, "on_each_pair's_order": {"agree": 1, "disagree": 0}}, "r²SCAN+rVV10 against rev-vdW-DF2": {"on_each_member's_sign": {"agree": 2, "disagree": 0}, "on_each_pair's_order": {"agree": 1, "disagree": 0}, "mean_difference": 0.01, "mean_absolute_difference_as_percent_of_the_mean_size": 10.8, "mean_absolute_difference_in_changes_between_members_as_percent_of_their_mean_size": 57.1}, "optB88-vdW against rev-vdW-DF2": {"on_each_member's_sign": {"agree": 2, "disagree": 0}, "on_each_pair's_order": {"agree": 1, "disagree": 0}, "mean_difference": -0.025, "mean_absolute_difference_as_percent_of_the_mean_size": 13.5, "mean_absolute_difference_in_changes_between_members_as_percent_of_their_mean_size": 42.9}, "RPBE against rev-vdW-DF2": {"on_each_member's_sign": {"agree": 2, "disagree": 0}, "on_each_pair's_order": {"agree": 1, "disagree": 0}, "mean_difference": 0.26, "mean_absolute_difference_as_percent_of_the_mean_size": 140.5, "mean_absolute_difference_in_changes_between_members_as_percent_of_their_mean_size": 0.0}}}]}